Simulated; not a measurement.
{"formula": "C16H17N3O4", "space_group": "P-1", "property": "orbital make-up of the electronic states", "method": {"name": "r²SCAN+rVV10, with Löwdin's projections of the states", "program": "our DFT code", "known_error": "In our tests on 61 crystals, our DFT code and VASP agreed within 0.05 eV on a centre and 1 point on a share nine times in ten, but another choice of orbitals often changes a share by 10 to 60% of itself, and typically moves a centre by 0.1 eV, or by 0.3 for an early metal's d and 0.7 for a metal's p."}, "notes": ["Our DFT code projects the states on free atoms' orbitals, made orthogonal by Löwdin's method, and our own script averages over energy, so counts and shares are approximate.", "A shell's centre is the mean energy of the middle 80% of its filled states, over all its element's atoms, and its marks are the means around their 10% and 90% points. Its count includes its share of the bonds, so a formally empty shell has one too.", "Energies are from the valence-band top, and states are counted down to −12 eV. A shell may have gaps between its marks, so its centre is a mean and needn't be a level. Weight in a distant band can pull a mark far out, and the centre too.", "The shares of the highest filled and the lowest empty state are means over any states that are degenerate with them. Those within 0.3 eV can differ, since a flatter band nearby can outweigh that state.", "The rest of the states lies in shells that aren't named, such as most elements' outer s, or in no orbital, as between the atoms."], "caution": "Some of these results are doubtful; see the notes after them.", "values": {"filled_shells": {"C 2p": {"electrons_per_atom": 2.8, "centre_eV": -4.79, "lower_mark_eV": -9.2, "upper_mark_eV": -1.1}, "H 1s": {"electrons_per_atom": 0.7, "centre_eV": -5.78, "lower_mark_eV": -10.7, "upper_mark_eV": -2.5}, "O 2p": {"electrons_per_atom": 4.6, "centre_eV": -3.67, "lower_mark_eV": -8.3, "upper_mark_eV": -1.0}, "N 2p": {"electrons_per_atom": 2.9, "centre_eV": -5.93, "lower_mark_eV": -10.1, "upper_mark_eV": -0.9}}, "shares_within_0.3_eV_of_the_valence_band_top_percent": {"C 2p": 60, "N 2p": 29, "O 2p": 9, "H 1s": 1, "the rest": 1}, "shares_within_0.3_eV_of_the_conduction_band_bottom_percent": {"O 2p": 35, "C 2p": 33, "N 2p": 29, "the rest": 3}, "shares_of_the_highest_filled_state_percent": {"C 2p": 54, "N 2p": 35, "O 2p": 10, "the rest": 1}, "shares_of_the_lowest_empty_state_percent": {"C 2p": 37, "O 2p": 33, "N 2p": 27, "the rest": 3}}, "structure": {"cell": {"a": 6.433, "b": 10.534, "c": 11.297, "alpha": 75.4, "beta": 85.52, "gamma": 75.97}, "sites": [["C", "2i", 0.0132, 0.2473, 0.4899], ["C", "2i", 0.0337, 0.4007, 0.1616], ["C", "2i", 0.0885, 0.3145, 0.5696], ["C", "2i", 0.0944, 0.0823, 0.3674], ["C", "2i", 0.0974, 0.746, 0.9798], ["C", "2i", 0.1161, 0.2192, 0.0563], ["C", "2i", 0.1223, 0.8887, 0.6577], ["C", "2i", 0.1196, 0.4701, 0.2389], ["C", "2i", 0.1609, 0.1511, 0.4412], ["C", "2i", 0.1796, 0.5669, 0.874], ["C", "2i", 0.1792, 0.2948, 0.1254], ["C", "2i", 0.2042, 0.7223, 0.5407], ["C", "2i", 0.2434, 0.6402, 0.9453], ["C", "2i", 0.2708, 0.0999, 0.0268], ["C", "2i", 0.2718, 0.7893, 0.6151], ["C", "2i", 0.4533, 0.7391, 0.2387], ["H", "2i", 0.1481, 0.8037, 0.0347], ["H", "2i", 0.1904, 0.4396, 0.7034], ["H", "2i", 0.2068, 0.0062, 0.3312], ["H", "2i", 0.2611, 0.3009, 0.5771], ["H", "2i", 0.2489, 0.0908, 0.9347], ["H", "2i", 0.246, 0.0073, 0.0907], ["H", "2i", 0.2968, 0.4858, 0.8474], ["H", "2i", 0.329, 0.1282, 0.4634], ["H", "2i", 0.3172, 0.6453, 0.5057], ["H", "2i", 0.3432, 0.2694, 0.1556], ["H", "2i", 0.2863, 0.7812, 0.2609], ["H", "2i", 0.4087, 0.6144, 0.9734], ["H", "2i", 0.4356, 0.1047, 0.0366], ["H", "2i", 0.4368, 0.7637, 0.643], ["H", "2i", 0.4653, 0.7331, 0.1428], ["H", "2i", 0.4484, 0.1933, 0.7508], ["H", "2i", 0.4363, 0.5525, 0.3098], ["O", "2i", 0.0635, 0.0492, 0.7701], ["O", "2i", 0.3143, 0.4524, 0.2514], ["O", "2i", 0.3919, 0.9519, 0.7352], ["O", "2i", 0.469, 0.3896, 0.6815], ["N", "2i", 0.0266, 0.4481, 0.7019], ["N", "2i", 0.0491, 0.6122, 0.3716], ["N", "2i", 0.197, 0.9674, 0.7265]], "relaxed_in": "r²SCAN+rVV10", "starting_structure": "a measured one from the Crystallography Open Database"}, "ground_state": {"method": "r²SCAN+rVV10", "program": "our DFT code", "energy_above_hull_meV_per_atom": 289, "magnetic_order": "none"}, "notes_on_the_results": {"notes": ["What a shell has below the lowest energy that is counted, as in the 2s bands of N, O and F, is left out, so its count can be short. That limit may run through a band here, so the marks and centres of H 1s and N 2p may depend on it.", "The remaining notes are on the crystal's structure and ground state.", "Its volume ends 9% smaller than in the measured structure from which it began. The calculation leaves out thermal and zero-point expansion.", "In our tests on crystals of molecules, so narrow a gap in r²SCAN+rVV10 was typically 25 to 40% narrower than HSE06's, which may itself be too narrow."]}, "run_times": {"this_property": ["Our DFT code, r²SCAN+rVV10 single point with density of states (80 atoms, 36 k-points, 270-point k-mesh for the density of states): 4.6 min on 16 vCPUs (Intel Xeon)."]}}